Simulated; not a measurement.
{"formula": "NaGe3P3", "space_group": "Pmc2_1", "property": "relaxed structure and ground state", "method": {"name": "LDA", "program": "dft", "in_general": "The crystal is relaxed with density functional theory in a plane-wave PAW code, using LDA, the local density approximation, with spin. DFT starts from a learned potential's guess (PET-MAD or PET-OMat) where that lies near the starting structure, and from the starting structure too where the guess goes far. A few collinear magnetic orders are tried wherever a moment survives, and the relaxation keeps the starting symmetry unless such an order lowers it. All this is at 0 K, for perfectly ordered crystals, without zero-point energy, spin–orbit coupling, a Hubbard U or long-range dispersion forces.", "caveats": ["Its PAW files were made for PBE, and in tests two programs' LDA formation energies typically differed by 0.01 eV per atom, and by 0.02 in oxides."]}, "structure": {"cell": {"a": 3.585, "b": 8.177, "c": 10.194}, "sites": [["Na", "2a", 0, 0.1283, 0], ["Ge", "2a", 0, 0.2097, 0.2794], ["Ge", "2a", 0, 0.4961, 0.8551], ["Ge", "2b", 0.5, 0.3126, 0.5877], ["P", "2a", 0, 0.259, 0.7252], ["P", "2b", 0.5, 0.1271, 0.4174], ["P", "2b", 0.5, 0.4279, 0.9962]], "relaxed_in": "LDA", "starting_structure": "a measured one from the Crystallography Open Database", "before_relaxation": {"space_group": "Pmc2_1", "cell": {"a": 3.628, "b": 8.407, "c": 10.332}, "sites": [["Na", "2a", 0, 0.13, 0], ["Ge", "2a", 0, 0.2058, 0.277], ["Ge", "2a", 0, 0.4969, 0.8549], ["Ge", "2b", 0.5, 0.3148, 0.588], ["P", "2a", 0, 0.2654, 0.7242], ["P", "2b", 0.5, 0.1288, 0.423], ["P", "2b", 0.5, 0.4323, 0.9948]]}}, "values": {"volume_Å3_per_atom": 21.35, "density_g_per_cm3": 3.71, "formation_energy_eV_per_atom": -0.168, "band_gap_eV": 0.91, "least_direct_gap_eV": 1.31, "magnetic_order": "none"}, "measured": ["Measured at 93 K: a = 3.628 Å, b = 8.407 Å and c = 10.332 Å (Feng et al., Dalton Transactions, 2011; COD 7017702). The relaxed volume is 5.2% smaller. In the measured cell, the relaxed fractional coordinates put every atom within 0.06 Å of its measured place."], "notes_on_the_results": {"notes": ["Relaxed NaGe₃P₃: space group Pmc2_1, 14 atoms in the primitive cell, 21.35 Å³ per atom, 3.71 g/cm³", "Neighbours: Na has 5 P (2 at 2.88, 1 at 3.00 and 2 at 3.04 Å) and 1 Ge at 2.93 Å. Ge1 has 2 P at 2.38 Å, 1 Ge at 2.53 Å and 1 Na at 2.93 Å. Ge2 has 3 P (1 at 2.35 and 2 at 2.37 Å) and 1 Ge at 2.53 Å [GeP₃, with angles of 99°]. Ge3 has 4 P (1 at 2.31 and 3 at 2.32 Å) [GeP₄ tetrahedron, angles 101 to 115°]. P1 has 3 Ge (2 at 2.32 and 1 at 2.35 Å) and 1 Na at 3.00 Å. P2 and P3 have 3 Ge at 2.31 to 2.38 Å and 2 Na at 2.88 to 3.04 Å. The shortest Na–Na distance is 3.58 Å.", "Formation energy: −0.168 eV per atom, from bcc Na (space group Im-3m), Ge (space group Fd-3m) and black P (space group Cmce; measured enthalpies usually start from red P or else from white P, which lies higher).", "Magnetism: no moments survive from a start with parallel spins.", "Band gap (LDA): 0.91 eV, indirect, from the zone-boundary point k = (0, 0.5, 0) to the zone-boundary point k = (0.5, 0, 0). The least direct gap is 1.31 eV, at a point near k = (0, 0, 0.41). Here k is in the reciprocal axes of the conventional cell."]}, "run_times": {"this_calculation": ["LDA single point, 2 runs (14 atoms): 33 s (40 k-points, spin-polarised) and 53 s (144 k-points) on 4 vCPUs (Intel Xeon).", "LDA relaxation (14 atoms, 40 k-points, 9 steps): 90 s on 4 vCPUs (Intel Xeon).", "LDA single point with band energies (14 atoms, 84 k-points, bands at 103 k-points): 13 s on 16 vCPUs (AMD EPYC).", "LDA single point with band energies, 2 runs (14 atoms, 84 k-points): 35 s (bands at 7 k-points) and 42 s (bands at 19 k-points) on 4 vCPUs (Intel Xeon).", "Together these used 20 vCPU-minutes."]}}